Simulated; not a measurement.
{"formula": "NaCaB5O6(OH)6·5H2O", "space_group": "P-1", "property": "band gap under pressure", "method": {"name": "r²SCAN+rVV10, from cells of slightly less and more volume with the shape and atoms relaxed, at 0 K", "program": "dft", "known_error": "In our tests of r²SCAN on nine mostly stiff crystals without moments, the gap's dE/d ln V was on average 1.0 eV from the measured one and its dE/dP 7 meV per GPa, though a soft crystal's error per GPa can be many times that."}, "notes": ["Its molecules, chains or layers are only weakly bound to one another, so the modulus, and any slope per GPa, is rough.", "The remaining notes are on the crystal's structure and ground state.", "The gap in r²SCAN+rVV10 is typically 20 to 30% too narrow, by our tests."], "values": {"gap_slope_with_pressure_meV_per_GPa": 115, "gap_slope_with_log_volume_eV": -4.96, "least_direct_gap_slope_with_log_volume_eV": -5.42, "hydrostatic_bulk_modulus_GPa": 43.0}, "structure": {"cell": {"a": 6.563, "b": 8.67, "c": 12.661, "alpha": 105.46, "beta": 90.37, "gamma": 108.47}, "sites": [["Na", "2i", 0.2472, 0.4759, 0.0006], ["Ca", "2i", 0.3014, 0.1427, 0.527], ["H", "2i", 0.0295, 0.7867, 0.5538], ["H", "2i", 0.0931, 0.5844, 0.8427], ["H", "2i", 0.0644, 0.0836, 0.7097], ["H", "2i", 0.0957, 0.0999, 0.919], ["H", "2i", 0.1255, 0.1452, 0.1085], ["H", "2i", 0.1158, 0.4009, 0.3254], ["H", "2i", 0.1289, 0.8226, 0.8168], ["H", "2i", 0.184, 0.4352, 0.6322], ["H", "2i", 0.2953, 0.0751, 0.7311], ["H", "2i", 0.3352, 0.1877, 0.9724], ["H", "2i", 0.2902, 0.5774, 0.4823], ["H", "2i", 0.3239, 0.8035, 0.0904], ["H", "2i", 0.3289, 0.7988, 0.9634], ["H", "2i", 0.4308, 0.5359, 0.6444], ["H", "2i", 0.3935, 0.3608, 0.8022], ["H", "2i", 0.4922, 0.4449, 0.1797], ["B", "2i", 0.1022, 0.6481, 0.2269], ["B", "2i", 0.2206, 0.7628, 0.4279], ["B", "2i", 0.2119, 0.1893, 0.2755], ["B", "2i", 0.3338, 0.9479, 0.2992], ["B", "2i", 0.4256, 0.8239, 0.7701], ["O", "2i", 0.0036, 0.4844, 0.8642], ["O", "2i", 0.0619, 0.1108, 0.1722], ["O", "2i", 0.0738, 0.8408, 0.4949], ["O", "2i", 0.093, 0.6241, 0.3296], ["O", "2i", 0.1474, 0.317, 0.3539], ["O", "2i", 0.1866, 0.1897, 0.9813], ["O", "2i", 0.2103, 0.7982, 0.2083], ["O", "2i", 0.2104, 0.0634, 0.3317], ["O", "2i", 0.2186, 0.148, 0.7133], ["O", "2i", 0.2385, 0.7617, 0.8165], ["O", "2i", 0.32, 0.4322, 0.6024], ["O", "2i", 0.3378, 0.6988, 0.4943], ["O", "2i", 0.3822, 0.8961, 0.3938], ["O", "2i", 0.3939, 0.7734, 0.0229], ["O", "2i", 0.4324, 0.2643, 0.2419], ["O", "2i", 0.4633, 0.9704, 0.7426], ["O", "2i", 0.4847, 0.4645, 0.8557]], "relaxed_in": "r²SCAN+rVV10", "starting_structure": "a measured one from the Crystallography Open Database"}, "ground_state": {"method": "r²SCAN+rVV10", "program": "dft", "energy_above_hull_meV_per_atom": 0, "band_gap_eV": 5.82, "magnetic_order": "none"}, "notes_on_the_results": {"notes": ["With 2% less and more volume (steps of 0.02 in ln V), and the shape and atoms relaxed, the pressure changes by +0.91 and −0.81 GPa, which is a bulk modulus of 43.0 GPa. Each 1% of volume changes a by 0.31%, b by 0.38% and c by 0.36%, and the angles too.", "The r²SCAN+rVV10 gap changes by +100 meV when squeezed and by −98 meV when stretched, so dE/d ln V is −4.96 eV and dE/dP is 115.3 meV per GPa.", "The least direct gap changes by +110 meV when squeezed and by −107 meV when stretched, so its dE/d ln V is −5.42 eV and its dE/dP is 126.2 meV per GPa."]}, "run_times": {"this_property": ["r²SCAN+rVV10 relaxation in a fixed cell, 11 runs (80 atoms, 64 k-points): from 44 s (1 step) to 4.7 min (7 steps) on 16 vCPUs (Intel Xeon), summing to 25 min.", "r²SCAN+rVV10 single point with band energies, 3 runs (80 atoms, 18 k-points, bands at 46 k-points): 28 to 38 s each on 16 vCPUs (Intel Xeon), summing to 1.7 min.", "Together these used 7.1 vCPU-hours."]}}